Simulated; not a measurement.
{"fragment": "SiH", "formula": "SiH", "covered_by": "Si*, 16 in the cell, or 14.3 a nm²", "face": "Mo(110)", "about": "Part of a network of reactions for the thermal atomic layer deposition of Mo on itself. The slab was cut from the crystal at rev-vdW-DF2's lattice (a = 3.149 Å), and is 6.7 Å thick, with its lowest 50% of atoms held. In rev-vdW-DF2's tests of this slab with Cl, CO and an adatom, a finer k-mesh than the energies' moved an energy of adsorption by up to 0.03 eV (1.5%), a wider cell (where the site was the same) by 0.02 eV (0.8%), and more held layers by 0.02 eV (0.9%), where the percentages are of those energies' mean size. ", "method": "Plane-wave PAW DFT in our DFT code. rev-vdW-DF2 made the structures and vibrations, from starts that learned potentials proposed, and r²SCAN+rVV10, optB88-vdW and RPBE are single points on those structures. optB88-vdW is close kin to rev-vdW-DF2, so their agreement shows little. RPBE has no dispersion, so it binds large fragments too weakly, to the slab and to each other. A star marks what is adsorbed. Energies are electronic, with no zero-point energy unless they say so. PET-MAD ran with D3 dispersion. The slab is Mo64, with its lowest 32 atoms held, in a cell of 1.12 nm² by 25 Å, with a dipole correction. Its k-mesh is 2×2 shifted for structures and 3×3 for energies, which are extrapolated from a Gaussian smearing of 0.2 eV. Each energy had a search for lower electronic states. rev-vdW-DF2's also tested for a magnet, and the other methods have spin only where it found one. In a bond or a structure the slab's atoms are marked (s) and the layer's (l), and z is from the slab's highest atom under the layer alone. Atoms count as bonded within 1.22 times the sum of their covalent radii plus 0.1 Å, and hollows of different stacking aren't told apart. Wavenumbers are with the slab held still, so by the reduced mass the stretch of a bond to one of its atoms is too low, by up to about half where that atom is much the lighter. The layer is held still too, so the stretch of a heavy atom's bond to one of its light atoms can be several times too low. The layer serves as the surface. Its atoms stay near their places in the lowest arrangement found in which all touch the slab, and none of the slab's moves by over about 1.8 Å. Each energy is taken against that layer alone. Whatever the equation names is added to the whole layer. Whether such a layer would form, or last at a process's temperature, isn't tested here.", "the_layer_alone_in_rev-vdW-DF2": {"copies_by_their_bonds": {"Si to 3 Mo": 9, "Si to 4 Mo": 5, "Si to 2 Mo": 2}, "contacts_of_bonding_length_between_copies": {"Si–Si": 26}}, "known_errors": ["Against 9 binding energies of H, O and small molecules on Ru, Rh and Ir, derived from measurements, the mean absolute error was 0.33 eV (29% of the mean size) in rev-vdW-DF2, 0.49 (43%) in r²SCAN+rVV10, 0.33 (29%) in optB88-vdW and 0.29 (25%) in RPBE. In rev-vdW-DF2, all of them were too strong. RPBE's error is mostly that of NH₃ and two alkanes, which it binds too weakly or not at all. In rev-vdW-DF2, 7 differences between them of over 0.2 eV (0.61 on average) were 25% off, and 100% had the right sign. So rev-vdW-DF2 missed our pass mark (0.2 eV and 25%, with differences under 50% off and 85% right in sign). Trends between faces are barely tested. No measured case had a halogen, a precursor or a large ligand, or was on Mo or a compound.", "That check is of clean faces. Among spectators only two values were checked, water's binding among O on Ru and CO's barrier to burning among O on Rh (with 0.44 of a layer, against the measured 0.5), and the mean absolute error was 0.18 eV (20% of the mean size) in rev-vdW-DF2, 0.33 (37%) in r²SCAN+rVV10, 0.18 (21%) in optB88-vdW and 0.27 (30%) in RPBE. These are too few for a pass.", "A lower arrangement may exist. A fragment that is no step's reactant has seldom had such a start.", "Of 161 random states and tops on covered faces, a search twice as long from another seed found one lower by over 0.1 eV for 29 (18%), by 1.12 eV at most, and only a higher one for 25. It found one for 1 of the 2 that had none.", "In 14 random cases with no spin in the narrower cells, VASP's r²SCAN+rVV10 gave the saddles' heights over their two ends within 0.008 eV of this program's on average (1.0% of their mean size), and 0.04 eV at worst."], "search": "The learned potential PET-MAD relaxed 32 starts, and then 16 changes to the lowest. Another learned potential relaxed the lowest again, with more starts. DFT relaxed 5 of the proposed structures.", "reaction": "SiH4(g) → SiH* + 1.5 H2(g)", "its_energy_eV": {"covered": {"rev-vdW-DF2": -0.35, "r²SCAN+rVV10": -0.4, "optB88-vdW": 0.02, "RPBE": 0.05, "range": "0.45 eV, 220% of their mean size (0.42 eV without RPBE)", "signs": "differ, but only by RPBE's"}, "clean": {"rev-vdW-DF2": -1.5, "r²SCAN+rVV10": -1.63, "optB88-vdW": -1.39, "RPBE": -1.2}}, "rise_from_the_clean_face_eV": {"rev-vdW-DF2": 1.15, "r²SCAN+rVV10": 1.23, "optB88-vdW": 1.41, "RPBE": 1.25, "range": "0.26 eV, 21% of their mean size (0.26 eV without RPBE)", "signs": "agree"}, "in_rev-vdW-DF2": {"bonded": "Si to 4 Mo and 5 Si", "bonded_on_the_clean_face": "Si to 4 Mo", "bonds_to_the_slab_Å": {"Si1–Mo(s)": [2.45, 2.51, 2.69, 3.07], "Si1–Si(l)": [2.76, 2.79, 2.82, 2.9, 2.9]}, "own_bonds_Å": {"Si1–H2": 1.5}, "bader_charge_e": -0.12, "bader_charges_e": {"Si1": 0.48, "H2": -0.6}, "work_function_eV": {"the_layer_alone": 4.97, "with_it": 4.9}, "wavenumbers_cm-1": "143 254 322 497 606 2087", "structure_Å": "Si1 0.00 0.00 1.71; H2 -0.02 0.11 3.20; Mo(s) -1.11 -1.11 -0.17; Mo(s) -1.94 1.50 -0.15; Mo(s) 1.66 -1.07 -0.11; Mo(s) 0.78 1.53 -0.13; Si(l) -2.78 0.13 1.89; Si(l) 1.08 -2.53 1.96; Si(l) 0.05 2.88 2.06; Si(l) -1.51 -2.46 2.03; Si(l) 2.15 1.77 2.17"}, "doubts": ["Some of these results are doubtful; see the notes after them."], "notes_on_the_results": {"doubts": ["SiH* moves distant atoms of the slab or the layer by up to 0.46 Å, so its energy may include a change of the face itself."]}, "run_times": ["a search for a fragment's layers with the learned potential PET-MAD (89 atoms): 1,412 s on 16 vCPUs (AMD EPYC).", "anneals by molecular dynamics, and relaxations with a learned potential, and not DFT (80 atoms): 109 s on one shared H100.", "relaxations with a learned potential, and not DFT, 2 runs (80 to 82 atoms): 2 to 10 s each on one shared H100.", "rev-vdW-DF2 relaxation of a slab in our DFT code, 10 runs (80 to 82 atoms): 53 to 219 s each on 16 vCPUs (AMD EPYC).", "rev-vdW-DF2 single point on a slab in our DFT code, with a search for lower electronic states, 5 runs (80 to 82 atoms): 26 to 808 s each on 16 vCPUs (AMD EPYC, Intel Xeon).", "a search for a fragment's poses with the learned potential PET-MAD (82 atoms): 207 s on 16 vCPUs (Intel Xeon).", "r²SCAN+rVV10 single point on a slab in our DFT code, with a search for lower electronic states, 2 runs (80 to 82 atoms): 224 to 474 s each on 16 vCPUs (Intel Xeon).", "optB88-vdW single point on a slab in our DFT code, with a search for lower electronic states, 2 runs (80 to 82 atoms): 47 to 48 s each on 16 vCPUs (AMD EPYC).", "RPBE single point on a slab in our DFT code, with a search for lower electronic states, 2 runs (80 to 82 atoms): 78 to 90 s each on 16 vCPUs (AMD EPYC, Intel Xeon).", "rev-vdW-DF2 force constants of an adsorbate by finite differences in our DFT code (82 atoms): 144 s on 16 vCPUs (AMD EPYC)."]}